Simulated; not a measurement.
{"formula": "Cu4Si", "space_group": "I4/m", "property": "orbital make-up of the electronic states", "method": {"name": "r²SCAN, with Löwdin's projections of the states", "program": "our DFT code", "known_error": "In our tests on 61 crystals, our DFT code and VASP agreed within 0.05 eV on a centre and 1 point on a share nine times in ten, but another choice of orbitals often changes a share by 10 to 60% of itself, and typically moves a centre by 0.1 eV, or by 0.3 for an early metal's d and 0.7 for a metal's p."}, "notes": ["Our DFT code projects the states on free atoms' orbitals, made orthogonal by Löwdin's method, and our own script averages over energy, so counts and shares are approximate.", "A shell's centre is the mean energy of the middle 80% of its filled states, over all its element's atoms, and its marks are the means around their 10% and 90% points. Its count includes its share of the bonds, so a formally empty shell has one too.", "Energies are from the Fermi level, and states are counted down to −12 eV, or −17 for Si 3p. A shell may have gaps between its marks, so its centre is a mean and needn't be a level. Weight in a distant band can pull a mark far out, and the centre too.", "Densities of states are of both spins, and are converged to about 5%, except beside narrow peaks and in dips. Those at the Fermi level are averaged over about 0.1 eV, so beside a steep edge they take in its tail.", "The rest of the states lies in shells that aren't named, such as most elements' outer s, or in no orbital, as between the atoms. Most metals' empty p shells aren't projected on, so their neighbours' counts and shares take in part of that weight."], "structure": {"cell": {"a": 5.626, "c": 3.653}, "sites": [["Cu", "8h", 0.1988, 0.3923, 0], ["Si", "2a", 0, 0, 0]], "relaxed_in": "r²SCAN", "starting_structure": "a calculated one from the Alexandria database"}, "values": {"filled_shells": {"Cu 3d": {"electrons_per_atom": 9.7, "centre_eV": -3.56, "lower_mark_eV": -5.1, "upper_mark_eV": -2.2}, "Si 3p": {"electrons_per_atom": 3.5, "centre_eV": -4.61, "lower_mark_eV": -7.5, "upper_mark_eV": -0.8}}, "states_at_the_fermi_level_per_eV_per_atom": 0.25, "mean_states_per_eV_per_atom_in_ranges_from_the_fermi_level": {"−1.5 to 0 eV": 0.35, "−0.3 to 0 eV": 0.27, "0 to 0.3 eV": 0.22, "0 to 1.5 eV": 0.23}, "shares_at_the_fermi_level_percent": {"Si 3p": 33, "Cu 3d": 29, "the rest": 37}, "states_at_the_fermi_level_per_eV_per_atom_of_its_element": {"Cu 3d": 0.09, "Si 3p": 0.41}}, "ground_state": {"method": "r²SCAN", "program": "our DFT code", "energy_above_hull_meV_per_atom": 32, "magnetic_order": "none"}, "notes_on_the_results": {"notes": ["Within 1.5 eV of the Fermi level the density of states, per eV and atom and averaged over about 0.1 eV, is highest (0.45) at the lower end of that range. Within 1.5 eV of the Fermi level it is lowest (0.20) at +1.15 eV.", "The remaining notes are on the crystal's structure and ground state.", "The crystal lies 32 meV per atom above another structure of this formula, one from our own calculations in space group P2_13."]}, "run_times": {"this_property": ["Our DFT code, r²SCAN single point with density of states (5 atoms, 12×12×12 k-mesh, 21×21×21 k-mesh for the density of states): 16 s on 16 vCPUs (AMD EPYC)."]}}